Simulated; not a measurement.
{"material": "I4/mmm Hf₃Te₂(001) on I4/mcm Ta₂Si(211)", "family": "joints between two conductors", "design": {"substrate": "Ta2Si", "film": "Hf3Te2", "fit": 1}, "method": "One abrupt interface between two stoichiometric slabs in vacuum, at 0 K, with the film strained to the substrate. Indices are on the axes of each space group's standard setting. Each crystal was relaxed beforehand in r²SCAN+rVV10 in VASP. The learned potential PET-MAD ranked its faces and endings, and with D3 chose the arrangement, and but for magnetic metals and some other magnets set the film's thinning and inner displacements and each slab's far face, which DFT holds as they are. r²SCAN+rVV10 in our DFT code (PAW, 480 eV, dipole correction) relaxed up to 6 Å on each side of the interface, and the same atoms of each slab alone, for up to three pairs of endings. The values are those of the pair with the highest work of separation less the cost of its two cuts, which is the potential's less what the bare slabs gain in DFT.", "check_against_measurements": {"summary": "The works were compared with published values for 30 pairs. The 6 pairs of solid elements, whose values rest on estimated surface energies, were 0.27 J/m² off (root mean square), but the 24 of a metal on a carbide, nitride or boride, mostly measured as liquid drops and then raised by 28% (the median by which the solid metals' calculated surface energies exceed their liquids' measured surface tensions), were 1.3 J/m² too high on average, and their differences hardly beat predicting none (1.15 against 1.26 J/m²). The work functions of 41 faces, nearly all of elements, were 0.31 eV off, and 0.11 eV too low on average. Works between other compounds, and the distance, are unchecked. About a fifth of the library was added after this comparison: most of its magnets, ordered alloys and semimetals, every crystal of over 24 atoms, and those with Pr, Nd or a noble gas.", "properties": {"work of separation": {"bar": "missed, with an error in a change of 1.18 J/m², against a bar of 0.45 and 1.44 for predicting no change", "least_change_taken_as_resolved": "1.45 J/m²"}, "contact potential": {"bar": "missed, with an error in a change of 0.41 eV, against a bar of 0.30 and 0.82 for predicting no change", "least_change_taken_as_resolved": "0.45 eV"}}}, "warnings": ["Nothing tests how far the two crystals would react in time, or whether this interface could be grown. Other faces, endings or oxygen contents can give very different values."], "substrate": {"formula": "Ta2Si", "space_group": "I4/mcm", "lattice_lengths_A": [6.152, 6.152, 5.042], "face": "(211)", "cells_in_the_ending": 1, "outer_planes_before_relaxing": "TaSi, Ta₂ at 0.6 Å, TaSi at 1.1 Å, TaSi at 2.5 Å", "on_the_relaxed_bare_face": "each element's outermost atom lies at a depth of 0.0 Å for Si and 0.5 Å for Ta", "bare_work_function_eV": 4.46}, "film": {"formula": "Hf3Te2", "space_group": "I4/mmm", "lattice_lengths_A": [3.68, 3.68, 18.276], "face": "(001)", "cells_in_the_ending": 1, "outer_planes_before_relaxing": "Te, Hf at 1.3 Å", "on_the_relaxed_bare_face": "each element's outermost atom lies at a depth of 0.0 Å for Te and 1.4 Å for Hf", "note": "The lattice lengths are the unstrained crystal's, and the bare levels the strained film's.", "bare_work_function_eV": 4.05}, "fit": "9 cells of Hf₃Te₂(001) on 3 of Ta₂Si(211), with [2-10] along [01-1], in 118.5 Å² and 180 atoms; the film is strained by +2.1% and −4.8% in the plane and +1.4% along its normal", "values": {"work_of_separation_J_per_m2": 0.96, "shortest_distance_across_A": 2.65, "contact_potential_eV": -0.41}, "standard_errors": {}, "definitions": {"work_of_separation_J_per_m2": "The energy to part the interface into two relaxed slabs, with the film still strained.", "shortest_distance_across_A": "The shortest distance between an atom of the substrate and one of the film.", "contact_potential_eV": "The film's work function less the substrate's, on the bare faces that join."}, "search": ["the learned potential PET-MAD, with D3's dispersion, relaxed 32 placings, and has a work of separation of 1.28 J/m² for this one", "Ta₂Si ends, before relaxing and in one cell of its face, in TaSi, Ta₂ at 0.6 Å, TaSi at 1.1 Å, TaSi at 2.5 Å", "Hf₃Te₂ ends, before relaxing and in one cell of its face, in Te, Hf at 1.3 Å"], "other_endings": [], "bonding": "shortest distance across 2.65 Å (Te–Si, the film's atom first); contacts within 1.17 times their covalent radii and 0.7 Å of both atoms' shortest: Te–Si 1.7 per nm² at 2.65–2.79 Å, Te–Ta 11.8 per nm² at 2.77–3.33 Å", "structure": {"cell_A": [[-1.236, 7.858, 0.0], [-15.084, 0.0, 0.0], [0.0, 0.0, 43.2]], "symbols": "Si Ta Ta Ta Ta Si Si Ta Ta Ta Ta Si Si Ta Ta Ta Ta Si Si Ta Ta Ta Ta Si Si Ta Ta Ta Ta Si Si Ta Ta Ta Ta Si Si Ta Ta Ta Ta Si Si Ta Ta Ta Ta Si Si Ta Ta Ta Ta Si Si Ta Ta Ta Ta Si Si Ta Ta Ta Ta Si Si Ta Ta Ta Ta Si Si Ta Ta Ta Ta Si Si Ta Ta Ta Ta Si Si Ta Ta Ta Ta Si Te Hf Hf Hf Te Te Hf Hf Hf Te Te Hf Hf Hf Te Te Hf Hf Hf Te Te Hf Hf Hf Te Te Hf Hf Hf Te Te Hf Hf Hf Te Te Hf Hf Hf Te Te Hf Hf Hf Te Te Hf Hf Hf Te Te Hf Hf Hf Te Te Hf Hf Hf Te Te Hf Hf Hf Te Te Hf Hf Hf Te Te Hf Hf Hf Te Te Hf Hf Hf Te Te Hf Hf Hf Te Te Hf Hf Hf Te", "substrate_atoms": 90, "positions_from_the_learned_potential_A": [[-8.15, 7.55, 7.44], [-9.39, 3.21, 7.96], [-6.95, 5.21, 8.23], [-9.5, 0.17, 8.27], [-6.94, 2.09, 8.58], [-9.46, 5.76, 8.55], [-10.69, 3.93, 10.02], [-8.14, 7.49, 10.15], [-9.45, 1.69, 10.53], [-8.19, 4.42, 10.6], [-10.71, 6.38, 10.91], [-6.93, 2.12, 11.18], [-8.17, 0.3, 12.38], [-10.64, 3.93, 12.59], [-8.15, 5.94, 12.96], [-5.65, 0.73, 13.01], [-8.23, 2.76, 13.36], [-10.65, 6.37, 13.57], [-6.9, 4.57, 14.79], [-8.13, 0.32, 15.03], [-5.65, 2.3, 15.36], [-9.41, 5.02, 15.46], [-6.91, 7.06, 15.72], [-8.17, 2.77, 15.99], [-9.38, 0.95, 17.33], [-6.86, 4.62, 17.35], [-9.35, 6.51, 17.74], [-6.86, 1.53, 17.84], [-9.48, 3.44, 18.12], [-6.86, 7.09, 18.3], [-3.12, 7.55, 7.44], [-4.36, 3.21, 7.96], [-1.92, 5.21, 8.23], [-4.47, 0.17, 8.27], [-1.91, 2.09, 8.58], [-4.43, 5.76, 8.55], [-5.66, 3.93, 10.02], [-3.11, 7.49, 10.15], [-4.42, 1.69, 10.53], [-3.17, 4.42, 10.6], [-5.68, 6.38, 10.91], [-1.9, 2.12, 11.18], [-3.14, 0.3, 12.38], [-5.61, 3.93, 12.59], [-3.12, 5.94, 12.96], [-0.62, 0.73, 13.01], [-3.2, 2.76, 13.35], [-5.63, 6.37, 13.56], [-1.86, 4.55, 14.78], [-3.09, 0.32, 15.0], [-0.6, 2.28, 15.34], [-4.38, 5.03, 15.44], [-1.87, 7.03, 15.74], [-3.14, 2.76, 15.97], [-4.34, 0.97, 17.29], [-1.81, 4.56, 17.33], [-4.3, 6.54, 17.71], [-1.81, 1.46, 17.76], [-4.38, 3.46, 18.16], [-1.83, 6.98, 18.37], [-13.18, 7.55, 7.44], [-14.42, 3.21, 7.96], [-11.98, 5.21, 8.23], [-14.53, 0.17, 8.27], [-11.97, 2.09, 8.58], [-14.48, 5.76, 8.55], [-0.63, 3.93, 10.02], [-13.17, 7.49, 10.15], [-14.48, 1.69, 10.53], [-13.22, 4.42, 10.6], [-15.74, 6.38, 10.91], [-11.96, 2.12, 11.18], [-13.2, 0.3, 12.38], [-15.67, 3.93, 12.59], [-13.17, 5.94, 12.96], [-10.67, 0.73, 13.01], [-13.25, 2.76, 13.35], [-15.68, 6.36, 13.57], [-11.93, 4.56, 14.79], [-13.14, 0.29, 15.01], [-10.66, 2.28, 15.37], [-14.43, 5.03, 15.49], [-11.94, 7.06, 15.72], [-13.18, 2.73, 15.96], [-14.4, 0.87, 17.27], [-11.96, 4.58, 17.37], [-14.41, 6.45, 17.91], [-11.93, 1.44, 17.87], [-14.5, 3.31, 18.09], [-11.92, 6.97, 18.28], [-4.65, 7.66, 35.76], [-3.47, 5.47, 34.41], [-4.65, 7.66, 32.71], [-3.47, 5.47, 31.0], [-4.65, 7.66, 29.65], [-3.47, 5.47, 26.54], [-4.65, 7.66, 25.19], [-3.45, 5.48, 23.47], [-4.65, 7.62, 21.84], [-4.62, 1.9, 20.49], [-6.9, 0.67, 35.76], [-6.96, 6.34, 34.41], [-6.9, 0.67, 32.71], [-6.96, 6.35, 31.0], [-6.91, 0.67, 29.65], [-6.96, 6.35, 26.54], [-6.91, 0.67, 25.19], [-6.96, 6.33, 23.59], [-6.89, 0.67, 21.9], [-8.0, 2.79, 20.4], [-5.78, 4.16, 35.76], [-4.6, 1.98, 34.41], [-5.78, 4.16, 32.71], [-4.6, 1.98, 31.0], [-5.78, 4.16, 29.65], [-4.6, 1.98, 26.54], [-5.78, 4.16, 25.19], [-4.55, 1.98, 23.5], [-5.78, 4.09, 21.89], [-6.98, 6.25, 20.74], [-10.39, 1.54, 35.76], [-10.45, 7.22, 34.41], [-10.39, 1.54, 32.71], [-10.45, 7.22, 31.0], [-10.4, 1.54, 29.65], [-10.45, 7.22, 26.54], [-10.4, 1.54, 25.19], [-10.48, 7.21, 23.49], [-10.41, 1.56, 21.69], [-11.58, 3.74, 20.18], [-9.27, 5.04, 35.76], [-8.09, 2.85, 34.41], [-9.27, 5.04, 32.71], [-8.09, 2.85, 31.0], [-9.27, 5.04, 29.65], [-8.09, 2.85, 26.54], [-9.27, 5.04, 25.19], [-8.16, 2.82, 23.48], [-9.3, 4.98, 21.78], [-10.35, 7.22, 20.49], [-13.88, 2.42, 35.76], [-12.7, 0.23, 34.41], [-13.88, 2.42, 32.71], [-12.7, 0.23, 31.0], [-13.89, 2.42, 29.65], [-12.71, 0.23, 26.54], [-13.89, 2.42, 25.19], [-12.7, 0.22, 23.44], [-13.86, 2.45, 21.76], [-15.07, 4.63, 20.43], [-12.76, 5.91, 35.76], [-11.58, 3.73, 34.41], [-12.76, 5.91, 32.71], [-11.58, 3.73, 31.0], [-12.76, 5.91, 29.65], [-11.58, 3.73, 26.54], [-12.76, 5.91, 25.19], [-11.57, 3.72, 23.44], [-12.73, 5.9, 21.74], [-12.72, 0.25, 20.41], [-2.29, 3.29, 35.76], [-1.11, 1.11, 34.41], [-2.29, 3.29, 32.71], [-1.11, 1.11, 31.0], [-2.29, 3.29, 29.65], [-1.11, 1.11, 26.54], [-2.29, 3.29, 25.19], [-1.11, 1.12, 23.47], [-2.32, 3.35, 21.78], [-3.62, 5.43, 20.32], [-1.16, 6.78, 35.76], [-15.07, 4.6, 34.41], [-1.16, 6.78, 32.71], [-15.07, 4.6, 31.0], [-1.17, 6.78, 29.65], [-15.07, 4.6, 26.54], [-1.17, 6.78, 25.19], [-15.05, 4.63, 23.45], [-1.23, 6.8, 21.69], [-1.09, 1.22, 20.48]], "relaxed_positions_A": [[-8.15, 7.55, 7.44], [-9.39, 3.21, 7.96], [-6.95, 5.21, 8.23], [-9.5, 0.17, 8.27], [-6.94, 2.09, 8.58], [-9.46, 5.76, 8.55], [-10.69, 3.93, 10.02], [-8.14, 7.49, 10.15], [-9.45, 1.69, 10.53], [-8.19, 4.42, 10.6], [-10.71, 6.38, 10.91], [-6.93, 2.12, 11.18], [-8.17, 0.3, 12.38], [-10.64, 3.93, 12.59], [-8.15, 5.94, 12.96], [-5.65, 0.73, 13.01], [-8.2, 2.73, 13.39], [-10.66, 6.36, 13.56], [-6.91, 4.54, 14.79], [-8.18, 0.31, 15.04], [-5.66, 2.28, 15.39], [-9.43, 4.98, 15.43], [-6.94, 7.03, 15.71], [-8.19, 2.74, 16.02], [-9.43, 0.93, 17.38], [-6.89, 4.59, 17.37], [-9.38, 6.48, 17.74], [-6.91, 1.41, 17.8], [-9.49, 3.41, 18.17], [-6.9, 7.0, 18.31], [-3.12, 7.55, 7.44], [-4.36, 3.21, 7.96], [-1.92, 5.21, 8.23], [-4.47, 0.17, 8.27], [-1.91, 2.09, 8.58], [-4.43, 5.76, 8.55], [-5.66, 3.93, 10.02], [-3.11, 7.49, 10.15], [-4.42, 1.69, 10.53], [-3.17, 4.42, 10.6], [-5.68, 6.38, 10.91], [-1.9, 2.12, 11.18], [-3.14, 0.3, 12.38], [-5.61, 3.93, 12.59], [-3.12, 5.94, 12.96], [-0.62, 0.73, 13.01], [-3.18, 2.73, 13.37], [-5.63, 6.36, 13.56], [-1.87, 4.53, 14.78], [-3.14, 0.3, 15.03], [-0.62, 2.28, 15.39], [-4.39, 4.98, 15.43], [-1.9, 6.99, 15.72], [-3.15, 2.73, 16.01], [-4.38, 0.93, 17.34], [-1.82, 4.51, 17.35], [-4.37, 6.49, 17.68], [-1.85, 1.36, 17.78], [-4.38, 3.42, 18.19], [-1.89, 6.92, 18.35], [-13.18, 7.55, 7.44], [-14.42, 3.21, 7.96], [-11.98, 5.21, 8.23], [-14.53, 0.17, 8.27], [-11.97, 2.09, 8.58], [-14.48, 5.76, 8.55], [-0.63, 3.93, 10.02], [-13.17, 7.49, 10.15], [-14.48, 1.69, 10.53], [-13.22, 4.42, 10.6], [-15.74, 6.38, 10.91], [-11.96, 2.12, 11.18], [-13.2, 0.3, 12.38], [-15.67, 3.93, 12.59], [-13.17, 5.94, 12.96], [-10.67, 0.73, 13.01], [-13.23, 2.73, 13.39], [-15.69, 6.35, 13.56], [-11.95, 4.53, 14.8], [-13.19, 0.28, 15.01], [-10.69, 2.28, 15.41], [-14.46, 5.01, 15.49], [-11.97, 7.01, 15.73], [-13.2, 2.72, 16.02], [-14.41, 0.81, 17.3], [-11.98, 4.57, 17.39], [-14.45, 6.38, 18.02], [-11.98, 1.42, 17.94], [-14.5, 3.24, 18.2], [-11.94, 6.94, 18.3], [-4.63, 7.65, 35.91], [-3.45, 5.47, 34.56], [-4.63, 7.65, 32.86], [-3.46, 5.47, 31.15], [-4.64, 7.65, 29.8], [-3.46, 5.47, 26.69], [-4.64, 7.65, 25.34], [-3.45, 5.45, 23.62], [-4.6, 7.63, 21.97], [-4.59, 1.89, 20.59], [-6.89, 0.67, 35.91], [-6.94, 6.34, 34.56], [-6.89, 0.67, 32.86], [-6.94, 6.34, 31.15], [-6.89, 0.67, 29.8], [-6.95, 6.34, 26.69], [-6.89, 0.67, 25.34], [-6.96, 6.33, 23.73], [-6.89, 0.67, 22.01], [-7.99, 2.8, 20.48], [-5.76, 4.16, 35.91], [-4.58, 1.97, 34.56], [-5.76, 4.16, 32.86], [-4.58, 1.98, 31.15], [-5.76, 4.16, 29.8], [-4.58, 1.98, 26.69], [-5.76, 4.16, 25.34], [-4.55, 1.98, 23.64], [-5.77, 4.1, 21.98], [-6.93, 6.29, 20.86], [-10.38, 1.54, 35.91], [-10.43, 7.21, 34.56], [-10.38, 1.54, 32.86], [-10.43, 7.22, 31.15], [-10.38, 1.54, 29.8], [-10.43, 7.21, 26.69], [-10.38, 1.54, 25.34], [-10.44, 7.22, 23.64], [-10.39, 1.55, 21.78], [-11.56, 3.75, 20.28], [-9.25, 5.03, 35.91], [-8.07, 2.85, 34.56], [-9.25, 5.03, 32.86], [-8.07, 2.85, 31.15], [-9.25, 5.03, 29.8], [-8.07, 2.85, 26.69], [-9.25, 5.03, 25.34], [-8.13, 2.83, 23.62], [-9.28, 4.99, 21.87], [-10.36, 7.22, 20.59], [-13.86, 2.41, 35.91], [-12.69, 0.23, 34.56], [-13.87, 2.41, 32.86], [-12.69, 0.23, 31.15], [-13.87, 2.41, 29.8], [-12.69, 0.23, 26.69], [-13.87, 2.41, 25.34], [-12.69, 0.23, 23.59], [-13.83, 2.44, 21.8], [-15.05, 4.66, 20.52], [-12.74, 5.91, 35.91], [-11.56, 3.72, 34.56], [-12.74, 5.9, 32.86], [-11.56, 3.72, 31.15], [-12.74, 5.9, 29.8], [-11.56, 3.72, 26.69], [-12.74, 5.9, 25.34], [-11.55, 3.7, 23.58], [-12.69, 5.89, 21.86], [-12.7, 0.21, 20.5], [-2.27, 3.29, 35.91], [-1.09, 1.1, 34.56], [-2.27, 3.29, 32.86], [-1.09, 1.1, 31.15], [-2.27, 3.29, 29.8], [-1.09, 1.1, 26.69], [-2.27, 3.29, 25.34], [-1.08, 1.15, 23.61], [-2.29, 3.37, 21.8], [-3.59, 5.45, 20.4], [-1.14, 6.78, 35.91], [-15.05, 4.59, 34.56], [-1.14, 6.78, 32.86], [-15.05, 4.6, 31.15], [-1.15, 6.78, 29.8], [-15.05, 4.6, 26.69], [-1.15, 6.78, 25.34], [-15.04, 4.6, 23.59], [-1.21, 6.8, 21.84], [-1.06, 1.19, 20.55]], "largest_force_eV_per_A": 0.056}, "run_times": ["structure search with the learned potential PET-MAD and D3 (180 atoms): 132 s on 16 vCPUs (AMD EPYC).", "r²SCAN+rVV10 relaxation of a slab in our DFT code, 3 runs (90 to 180 atoms): 191 to 778 s each on 16 vCPUs (Intel Xeon).", "r²SCAN+rVV10 single point of a slab in our DFT code, 3 runs (90 to 180 atoms): 79 to 1,267 s each on 16 vCPUs (Intel Xeon)."]}